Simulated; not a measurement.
{"formula": "NaFeCl5", "space_group": "C2/c", "property": "relaxed structure and formation energy", "method": {"name": "r²SCAN+U+rVV10 (U = 2.5 eV on Fe)", "program": "dft", "known_error": "On oxides and halides with a U in our tests, it missed measured formation enthalpies by 0.03 eV per atom and volumes by 2% on average. Its competing phases and elements may have used any of our builds. Put on one zero, their energies agreed within 0.13 meV per atom in nine of ten, but about one magnetic run in fifty ended in another state."}, "notes": ["A learned potential took the relaxation's first steps, and DFT finished it. No distortion of lower symmetry was looked for, except any that an order of spins or orbitals brings, so the crystal may be unstable against one.", "The hull is built from a list of measured and predicted phases of these elements, in the same method. Most of those were relaxed by a learned potential and then loosely by DFT, which in a few left the potential's cell as it was.", "The energies of the metals with a U, and of O₂, F₂ and Cl₂, each have a shift that is fitted to measured formation enthalpies.", "A label such as Cl1 counts that element's sites, in the structure's order.", "The formation energy is relative to bcc Na, Fe's fitted energy and Cl₂'s fitted energy.", "Our list of phases has no other structure of this formula, so none was compared.", "Its gap is called direct or indirect in the zone of the magnetic cell, which is twice as large as the crystal's primitive cell and folds its bands.", "In our tests on five chlorides and bromides, the gap in r²SCAN with a U was up to 1.5 eV too narrow.", "r²SCAN+U+rVV10 can choose the wrong magnetic order, or give one to a crystal that really has none."], "caution": "Some of these results are doubtful; see the notes after them.", "values": {"formation_energy_eV_per_atom": -1.074, "energy_above_hull_meV_per_atom": 125, "band_gap_eV": 0.37, "gap_is_direct": true, "least_direct_gap_eV": 0.37, "density_g_per_cm3": 2.61, "volume_Å3_per_atom": 23.28, "magnetic_order": "antiferromagnetic", "kind_of_order_is_decided_in_this_method": true, "net_moment_μB_per_formula_unit": 0.0, "dimensions_of_bonding": 3, "is_polar": false, "nearest_neighbours_Å": {"Fe–Cl": 2.24, "Na–Cl": 2.78}, "neighbours": {"Na": "7 Cl (5 at 2.78 to 2.83 and 2 at 3.47 Å) [2 more Cl at 3.71 Å]", "Fe": "6 Cl (2 at 2.24, 2 at 2.27 and 2 at 2.49 Å) [FeCl₆ octahedron, uneven bonds]", "Cl1": "2 Fe at 2.49 Å (131° apart) and 1 Na at 2.83 Å", "Cl2": "1 Fe at 2.24 Å and 1 Na at 2.78 Å", "Cl3": "1 Fe at 2.27 Å and 2 Na at 2.82 and 3.47 Å"}, "shortest_distances_of_other_pairs_Å": {"Na–Fe": 3.88}, "lowest_mixture_of_other_formulas": [{"formula": "FeCl3", "space_group": "R-3", "share_of_atoms": 0.571, "formation_energy_eV_per_atom": -1.054, "structure_is_from": "the Materials Project"}, {"formula": "NaCl", "space_group": "Fm-3m", "share_of_atoms": 0.286, "formation_energy_eV_per_atom": -2.091, "structure_is_from": "the Materials Project"}, {"formula": "Cl2", "share_of_atoms": 0.143}], "energy_above_that_mixture_meV_per_atom": 125}, "structure": {"cell": {"a": 7.442, "b": 10.237, "c": 9.046, "beta": 108.98}, "sites": [["Na", "4e", 0, 0.3774, 0.25], ["Fe", "4a", 0, 0, 0], ["Cl", "4e", 0, 0.1011, 0.25], ["Cl", "8f", 0.1191, 0.1881, 0.6185], ["Cl", "8f", 0.1999, 0.426, 0.9568]], "relaxed_in": "r²SCAN+U+rVV10 (U = 2.5 eV on Fe)", "before_relaxation": {"source": "a calculated one from the Alexandria database", "space_group": "C2/c", "cell": {"a": 7.616, "b": 10.909, "c": 9.462, "beta": 111.84}, "sites": [["Na", "4e", 0, 0.3593, 0.25], ["Fe", "4a", 0, 0, 0], ["Cl", "4e", 0, 0.1018, 0.25], ["Cl", "8f", 0.1013, 0.177, 0.614], ["Cl", "8f", 0.202, 0.44, 0.9435]]}}, "notes_on_the_results": {"notes": ["Through its 7 Cl, Na shares edges with 2 Na and 2 Fe, and corners with 4 Fe. Through its 6 Cl, Fe shares edges with 2 Na, and corners with 4 Na and 2 Fe (Fe–Cl–Fe 131°).", "Occupations of the d shells' natural orbitals, out of 1 for each spin, with U = 2.5 eV on Fe: Fe, majority 1.00 × 3, 0.99, 0.85 and minority 0.43, 0.34, 0.14, 0.12, 0.11.", "The electrons with a U may settle in several states, and this is the lowest that a search found in this cell."]}, "run_times": {"relaxation_and_ground_state": ["The learned potential PET-OMat, first guess at the structure, which DFT may not use (14 atoms): 11 s on 4 vCPUs (Intel Xeon).", "r²SCAN+U+rVV10 single point, 9 runs (spin-polarised): from 23 s to 35 s (both of those: 14 atoms, 30 k-points) on 4 vCPUs (Intel Xeon), summing to 4.4 min.", "r²SCAN+U+rVV10 single point, 15 runs: from 9 s (14 atoms, 96 k-points, light settings) to 60 s (14 atoms, 288 k-points, spin-polarised) on 16 vCPUs (Intel Xeon), summing to 7.0 min.", "r²SCAN+U+rVV10 search for the lowest filling of the orbitals, 2 runs (spin-polarised, light settings): 76 s (28 atoms, 4 k-points) and 3.0 min (14 atoms, 9 k-points) on 4 vCPUs (Intel Xeon).", "r²SCAN+U+rVV10 relaxation, 3 runs (spin-polarised): from 17 s (14 atoms, 63 k-points, 2 steps) to 43 s (28 atoms, 36 k-points, 7 steps) on 16 vCPUs (Intel Xeon), summing to 94 s.", "r²SCAN+U+rVV10 single point with band energies, 2 runs (28 atoms, 60 k-points, spin-polarised): 46 s (bands at 14 k-points) and 76 s (bands at 89 k-points) on 16 vCPUs (Intel Xeon).", "Together these used 3.4 vCPU-hours."]}}